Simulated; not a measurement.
{"formula": "TlErP2Se6", "space_group": "P2_1", "property": "piezoelectric response", "method": {"name": "r²SCAN+rVV10, from the Berry phases and stresses of strained cells, the Born charges and the vibrations at Γ, at 0 K, with the response to a field in r²SCAN", "program": "our DFT code", "known_error": "In our tests of r²SCAN on three crystals like wurtzite, d₃₃ was 2 to 20% from the measured one, and a soft crystal's coefficients, or those whose electrons' and atoms' parts largely cancel, can be much further off; none of those tests used our PAW files with 4f in the core."}, "notes": ["The coefficients are the independent ones of one domain, in Voigt's notation, with x along a and y in the plane of a and b. e is for a held strain, and d for a free crystal. Both change sign in the inverted crystal.", "The values leave out spin–orbit coupling.", "The remaining notes are on the crystal's structure and ground state.", "Er is calculated as trivalent, with its 4f electrons held in the core, so their moment and levels are left out. Its PAW file is pslibrary's, regenerated with an added f projector that was set by agreement with VASP.", "The gap in r²SCAN+rVV10 is typically 20 to 30% too narrow, by our tests.", "The ground state's values with spin–orbit coupling are our DFT code's without it, plus the changes that VASP finds in r²SCAN, since our DFT code can't add it with our PAW files that hold 4f electrons in the core."], "values": {"largest_longitudinal_e_C_per_m2": 0.17, "largest_longitudinal_d_pC_per_N": 4.1, "largest_shear_d_pC_per_N": 7.7, "size_of_hydrostatic_d_pC_per_N": 2.8, "largest_longitudinal_g_mV_m_per_N": 38.3, "largest_thickness_coupling_k2_percent": 0.5, "largest_shear_thickness_coupling_k2_percent": 0.5, "largest_clamped_film_e31f_C_per_m2": 0.12, "largest_harvesting_figure_GPa": 0.13, "e_C_per_m2": {"e14": 0.09, "e16": -0.08, "e21": -0.1, "e22": -0.11, "e23": -0.03, "e25": 0.09, "e34": -0.08, "e36": -0.04}, "d_pC_per_N": {"d14": 4.2, "d16": -4.2, "d21": -0.9, "d22": -2.3, "d23": 0.4, "d25": 7.6, "d34": -3.6, "d36": -1.7}, "elastic_constants_GPa": {"C11": 63.6, "C12": 21.3, "C13": 18.9, "C22": 51.0, "C23": 22.6, "C33": 36.9, "C44": 21.6, "C55": 12.6, "C66": 19.8, "C15": 0.3, "C25": 2.5, "C35": 3.6, "C46": 1.1}}, "structure": {"cell": {"a": 6.729, "b": 7.481, "c": 10.188, "beta": 90.87}, "sites": [["Tl", "2a", 0.1787, 0, 0.491], ["Er", "2a", 0.2853, 0.776, 0.9981], ["P", "2a", 0.186, 0.2858, 0.8233], ["P", "2a", 0.3142, 0.5068, 0.7028], ["Se", "2a", 0.094, 0.6905, 0.2587], ["Se", "2a", 0.1011, 0.7204, 0.7315], ["Se", "2a", 0.1248, 0.4136, 0.0157], ["Se", "2a", 0.354, 0.4113, 0.5077], ["Se", "2a", 0.4261, 0.084, 0.8309], ["Se", "2a", 0.4262, 0.0868, 0.171]], "relaxed_in": "r²SCAN+rVV10", "starting_structure": "a calculated one from the Materials Project"}, "ground_state": {"method": "r²SCAN+rVV10", "program": "our DFT code", "energy_above_hull_meV_per_atom": 0, "magnetic_order_without_4f_moments": "none"}, "notes_on_the_results": {"notes": ["The longitudinal e is largest in size along (x, y, z) = (−0.57, 0.69, 0.45), at −0.17 C/m². Of that, +0.04 comes from the electrons with the atoms held, and −0.21 from the atoms' shifts.", "A plate's most nearly longitudinal thickness vibration has a coupling k² of up to 0.5%, with the plate's normal along (x, y, z) = (−0.52, 0.68, 0.51). Along it, the static permittivity with the cell held is 12.0, and the stiffness against stretching is 53 GPa. A shear thickness vibration's k² is up to 0.5%, with the normal along (x, y, z) = (−0.71, 0.00, 0.70). Its motion is along (x, y, z) = (0.00, 1.00, 0.00), with an e of 0.10 C/m² in size and a stiffness at zero field of 19.6 GPa. The static permittivity along that normal is 12.2.", "In a film that its substrate holds in the plane, the transverse coefficient e₃₁,f, which is the charge on its faces for a stretch in the plane, is up to 0.12 C/m² in size, with the film's normal along b. With that normal, e₃₁,f is −0.12 C/m² for a stretch along (x, y, z) = (0.82, 0.00, −0.57), against +0.09 for one across that. Of the −0.12, +0.06 comes from the electrons with the atoms held, and −0.18 from the atoms' shifts, to which the vibration at 34 cm⁻¹ (76% Tl and 20% Se, by kinetic energy) gives −0.11. The harvesting figure e₃₁,f²/ε is up to 0.13 GPa, with the normal along b, where the film's relative permittivity is 11.9.", "In size, the largest longitudinal d is 4.1 pC/N, along (x, y, z) = (−0.58, 0.66, 0.48). The largest voltage coefficient g of a plate with electrodes on its faces, which is d over the free crystal's permittivity, both along its normal, is 38.3 mV m/N, along (x, y, z) = (−0.56, 0.67, 0.49). The largest shear coefficient of any cut is 7.7 pC/N in size, with the field along b, and the shear in the plane normal to the field. The hydrostatic coefficient, which is the polarisation that an equal pressure on all sides gives, is 2.8 pC/N in size. For a field along the polar axis, in whichever sense gives the larger result, the least of the three principal strain coefficients is −3.6 pC/N."]}, "run_times": {"this_property": ["Our DFT code, r²SCAN+rVV10 finite-difference Γ-point phonons with their ground state (20 atoms, 36 k-points): 41 min on 16 vCPUs (Intel Xeon).", "Our DFT code, r²SCAN DFPT permittivity and Born charges with their ground state (20 atoms, 36 k-points, 4×4×4 k-mesh for the field's response in a reduced basis): 11 min on 16 vCPUs (Intel Xeon).", "Our DFT code, r²SCAN+rVV10 single point with Berry-phase polarisation, 9 runs (20 atoms, 100 k-points): 54 s to 1.9 min each on 16 vCPUs (Intel Xeon), summing to 12 min.", "Together these used 17 vCPU-hours."]}}